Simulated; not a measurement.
{"formula": "SrTi(PO4)2", "space_group": "C2/c", "property": "dielectric response", "method": {"name": "r²SCAN perturbation theory, at 0 K", "program": "dft", "known_error": "In our tests against measurements, in r²SCAN, electronic permittivities under 5, in transition metals' compounds, were typically 10% off (4 crystals), and static ones under 20 were 4% off (85, mostly measured at room temperature)."}, "notes": ["The indices and the reflectance, at normal incidence, hold well below the gap and above the vibrations, and the polarisability is by Clausius and Mossotti's relation. A single permittivity is a mean over directions, and the single index and the reflectance follow from the mean electronic permittivity. The principal indices are listed lowest first, and the birefringence is their spread.", "Tensors have x along a and y in the plane of a and b, and a Born tensor is that of the atom at its site's listed position, with a row for each direction of the field. An element's sites are numbered in the structure's order.", "The listed frequencies are harmonic, at Γ and transverse, with each degenerate set given once. Stability away from Γ wasn't calculated.", "The remaining notes are on the crystal's structure and ground state.", "In a wide-gap oxide of Ti, V, Nb, Ta, Mo or W, the gap in r²SCAN is typically 0 to 15% below the measured edge of absorption, by our tests."], "structure": {"cell": {"a": 16.503, "b": 5.186, "c": 8.154, "beta": 116.66}, "sites": [["Sr", "4e", 0, 0.6839, 0.25], ["Ti", "4c", 0.25, 0.25, 0], ["P", "8f", 0.1422, 0.2375, 0.256], ["O", "8f", 0.0483, 0.2825, 0.1036], ["O", "8f", 0.1455, 0.0227, 0.8525], ["O", "8f", 0.1653, 0.4591, 0.3986], ["O", "8f", 0.2164, 0.2307, 0.1917]], "relaxed_in": "r²SCAN", "starting_structure": "a measured one from the Crystallography Open Database"}, "values": {"static_permittivity": 11.9, "electronic_permittivity": 3.33, "ionic_permittivity": 8.57, "refractive_index": 1.82, "principal_refractive_indices": [1.759, 1.838, 1.872], "birefringence": 0.112, "reflectance_below_the_gap": 0.085, "electronic_polarisability_Å3_per_formula_unit": 16.3, "static_permittivity_tensor": [[9.32, 0, -1.18], [0, 13.3, 0], [-1.18, 0, 13.1]], "electronic_permittivity_tensor": [[3.24, 0, -0.2], [0, 3.38, 0], [-0.2, 0, 3.36]], "born_charges_e": [{"site": "Sr", "mean": 2.6, "tensor": [[3.02, 0, 0.43], [0, 2.23, 0], [0.17, 0, 2.54]]}, {"site": "Ti", "mean": 5.43, "tensor": [[4.63, 0.01, -1.73], [-0.03, 5.64, 0.33], [0.16, -0.52, 6.02]]}, {"site": "P", "mean": 4.27, "tensor": [[4.0, -0.13, 0.08], [-0.01, 4.71, 0.21], [-1.28, -0.14, 4.1]]}, {"site": "O1", "mean": -1.77, "tensor": [[-1.86, 0.29, -0.56], [0.17, -1.43, -0.01], [-0.18, 0.1, -2.0]]}, {"site": "O2", "mean": -2.16, "tensor": [[-1.55, 0.04, -0.25], [-0.29, -3.03, -1.19], [-0.34, -1.07, -1.89]]}, {"site": "O3", "mean": -2.17, "tensor": [[-1.44, -0.15, -0.18], [-0.52, -3.05, -1.28], [-0.34, -1.21, -2.01]]}, {"site": "O4", "mean": -2.19, "tensor": [[-2.97, -0.04, 1.56], [0.01, -1.14, -0.03], [1.96, 0.1, -2.48]]}], "infrared_active_frequencies_cm-1": [96, 107, 108, 137, 142, 150, 177, 185, 202, 236, 241, 249, 284, 291, 297, 299, 365, 405, 418, 455, 469, 482, 520, 531, 586, 589, 647, 690, 927, 927, 949, 973, 1007, 1016, 1106, 1116], "permittivity_that_each_adds": [0.34, 0.02, 0.3, 0.0, 0.32, 1.29, 0.05, 0.07, 0.19, 0.04, 0.16, 0.0, 0.84, 1.24, 1.56, 0.22, 0.11, 0.13, 0.08, 0.3, 0.07, 0.03, 0.13, 0.01, 0.0, 0.01, 0.08, 0.0, 0.38, 0.09, 0.21, 0.01, 0.0, 0.14, 0.13, 0.01], "other_optical_frequencies_cm-1": [82, 103, 123, 138, 148, 151, 163, 201, 222, 242, 252, 277, 285, 317, 364, 409, 410, 434, 459, 539, 550, 570, 579, 630, 641, 946, 949, 964, 1000, 1042, 1142, 1163, 1192], "highest_polar_longitudinal_frequency_cm-1": 1194}, "ground_state": {"method": "r²SCAN", "program": "dft", "energy_above_hull_meV_per_atom": 0, "magnetic_order": "none"}, "notes_on_the_results": {"notes": ["Of the 8.57 that the ions add to the mean permittivity, 1.56 comes from the vibration at 297 cm⁻¹ (kinetic energy 61% Ti and 37% O), 1.29 from that at 150 cm⁻¹ (59% Sr and 31% O) and 1.24 from that at 291 cm⁻¹ (65% Ti and 30% O). The lowest vibration that adds 0.1 or more is at 96 cm⁻¹ (66% Sr, 16% O and 11% Ti), and adds 0.34. The polar vibrations' mean frequency, weighted by what each adds and taken over inverse squares, is 207 cm⁻¹.", "The lowest optical vibration's kinetic energy is 77% Sr and 20% O, and the highest one's 58% O and 42% P.", "The structure's symmetry forbids piezoelectricity."]}, "run_times": {"this_property": ["r²SCAN DFPT Γ-point phonons, permittivity and Born charges with their ground state (24 atoms, 36 k-points, 36-point k-mesh for the density and further k-points of its own for the field's response): 65 s on 16 vCPUs (AMD EPYC)."]}}